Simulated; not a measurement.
{"formula": "BaSe", "space_group": "Fm-3m", "property": "relaxed structure and ground state", "method": {"name": "PBE", "program": "VASP 6.6.1", "in_general": "The crystal is relaxed with density functional theory in VASP, a plane-wave PAW code, using PBE, a GGA functional, with spin. DFT starts from a learned potential's guess (PET-MAD or PET-OMat) where that lies near the starting structure, and from the starting structure too where the guess goes far. A few collinear magnetic orders are tried wherever a moment survives, and the relaxation keeps the starting symmetry unless such an order lowers it. All this is at 0 K, for perfectly ordered crystals, without zero-point energy, spin–orbit coupling, a Hubbard U or long-range dispersion forces. VASP gives the energies, forces and stresses, and our own optimiser moves the atoms and the cell, with the stress corrected for the finite cutoff."}, "values": {"volume_Å3_per_atom": 36.9, "density_g_per_cm3": 4.87, "formation_energy_eV_per_atom": -2.082, "band_gap_eV": 2.02, "least_direct_gap_eV": 2.23, "magnetic_order": "none"}, "structure": {"cell": {"a": 6.658}, "sites": [["Ba", "4a", 0, 0, 0], ["Se", "4b", 0.5, 0.5, 0.5]], "relaxed_in": "PBE", "starting_structure": "a measured one from the Crystallography Open Database", "before_relaxation": {"space_group": "Fm-3m", "cell": {"a": 6.6}, "sites": [["Ba", "4a", 0, 0, 0], ["Se", "4b", 0.5, 0.5, 0.5]]}}, "measured": ["Measured at an unlisted temperature: a = 6.600 Å (Wyckoff, Crystal Structures, volume 1, 1963; COD 9008601). The relaxed volume is 2.7% larger."], "notes_on_the_results": {"notes": ["Relaxed BaSe: space group Fm-3m, 2 atoms in the primitive cell, 36.90 Å³ per atom, 4.87 g/cm³", "Neighbours: Ba has 6 Se at 3.33 Å [BaSe₆ octahedron]. Se has 6 Ba at 3.33 Å.", "Formation energy: −2.082 eV per atom, from bcc Ba (space group Im-3m) and trigonal Se (space group P3_121).", "Magnetism: no moments survive from a start with parallel spins.", "Band gap (PBE): 2.02 eV, indirect, from Γ to X. The least direct gap is 2.23 eV, at X."]}, "run_times": {"this_calculation": ["VASP, PBE single point (2 atoms, 4×4×4 k-mesh, spin-polarised, light settings): 23 s on 16 vCPUs (Intel Xeon).", "The learned potential PET-OMat, finite-difference Hessian to precondition DFT's relaxation, 2 runs (2 atoms): 6 to 11 s each on 4 vCPUs (AMD EPYC).", "VASP, PBE relaxation, 2 runs (2 atoms, 3 steps): 46 s (4×4×4 k-mesh) and 56 s (7×7×7 k-mesh) on 16 vCPUs (Intel Xeon).", "VASP, PBE single point with band energies (2 atoms, 5×5×5 k-mesh, bands at 71 k-points): 13 s on 16 vCPUs (AMD EPYC).", "Together these used 38 vCPU-minutes."]}}